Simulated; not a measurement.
{"formula": "Ba3SrTa2O9", "space_group": "P-3m1", "property": "band gap", "method": {"name": "HSE06, without phonons or spin–orbit coupling, but for the values that name the coupling", "program": "dft", "known_error": "In our tests on 35 oxides of early transition metals to which it gave over 4 eV, HSE06's gap was always wider than the measured one, mostly an edge of absorption, by 1.0 eV on average."}, "notes": ["The change that spin–orbit coupling makes to the gap is from HSE06 made self-consistent with it."], "structure": {"cell": {"a": 5.962, "c": 7.572}, "sites": [["Ba", "1a", 0, 0, 0], ["Ba", "2d", "1/3", "2/3", 0.3107], ["Sr", "1b", 0, 0, 0.5], ["Ta", "2d", "1/3", "2/3", 0.8354], ["O", "3e", 0.5, 0, 0], ["O", "6i", 0.1781, 0.8219, 0.7001]], "relaxed_in": "r²SCAN", "starting_structure": "a calculated one from the Materials Project"}, "values": {"band_gap_eV": 4.97, "gap_type": "indirect", "valence_top_at": "A", "conduction_bottom_at": "Γ", "least_direct_gap_eV": 5.06, "least_direct_gap_at": "Γ", "band_gap_with_spin_orbit_eV": 4.88, "least_direct_gap_with_spin_orbit_eV": 4.98}, "ground_state": {"method": "r²SCAN", "program": "dft", "energy_above_hull_meV_per_atom": 0, "band_gap_eV": 3.99, "band_gap_with_spin_orbit_eV": 3.88, "magnetic_order": "none"}, "run_times": {"this_property": ["HSE06 single point with band energies (15 atoms, 36 k-points, bands at 1 k-point): 21 s on 16 vCPUs (AMD EPYC).", "HSE06 single point (15 atoms, 18 k-points): 11 s on 16 vCPUs (AMD EPYC).", "HSE06+SOC single point (15 atoms, 18 k-points): 64 s on 16 vCPUs (AMD EPYC).", "Together these used 26 vCPU-minutes."]}}